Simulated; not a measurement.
{"formula": "C6H6B2O4F2", "space_group": "P-1", "property": "effective masses", "method": {"name": "r²SCAN+rVV10 without spin–orbit coupling or phonons, as the bare bands' conductivity masses, averaged over each edge's carriers at 300 K", "program": "The DFT code and BoltzTraP2 26.3.1"}, "notes": ["A carrier's mass is the harmonic mean over directions.", "The distance to the next band is the least at one k-point, among the states within 0.1 eV of the edge.", "Values are capped at 50 mₑ. A heavier mass is only rough, and the interpolation's noise can make it far too light.", "Coordinates of k are in the reciprocal axes of the conventional cell.", "The remaining notes are on the crystal's structure and ground state.", "In a crystal of molecules, the gap in r²SCAN+rVV10 was typically 35 to 45% narrower than by G₀W₀ in our tests."], "caution": "Some of these results are doubtful; see the notes after them.", "structure": {"cell": {"a": 4.922, "b": 5.106, "c": 7.377, "alpha": 72.89, "beta": 85.21, "gamma": 87.7}, "sites": [["C", "2i", 0.0114, 0.1354, 0.1437], ["C", "2i", 0.1925, 0.0468, 0.8539], ["C", "2i", 0.2086, 0.1804, 0.9902], ["H", "2i", 0.2451, 0.5095, 0.4034], ["H", "2i", 0.3678, 0.7355, 0.6122], ["H", "2i", 0.3752, 0.3191, 0.9764], ["B", "2i", 0.0265, 0.2867, 0.2992], ["O", "2i", 0.1928, 0.6878, 0.5794], ["O", "2i", 0.2664, 0.4005, 0.3131], ["F", "2i", 0.3893, 0.0988, 0.7084]], "relaxed_in": "r²SCAN+rVV10", "starting_structure": "a measured one from the Crystallography Open Database"}, "values": {"electron_mass_mₑ": 1.2, "electron_masses_by_direction_mₑ": {"at 18° from b": 0.81, "at 16° from the normal to the ab plane": 1.3, "at 9° from the normal to the bc plane": 1.8}, "electron_density_of_states_mass_mₑ": 1.2, "effective_density_of_conduction_states_at_300_K_per_cm3": 3.2e+19, "conduction_bottom_at": "zone-boundary point k = (0.5, 0, 0)", "distance_to_the_next_conduction_band_eV": 2.08, "hole_mass_mₑ": 4.2, "hole_masses_by_direction_mₑ": {"at 3° from a": 1.7, "at 5° from b": 8.7, "normal to the ab plane": "over 50"}, "hole_density_of_states_mass_mₑ": 6.2, "effective_density_of_valence_states_at_300_K_per_cm3": 3.9e+20, "valence_top_at": "zone-boundary point k = (0.5, 0, 0)", "distance_to_the_next_valence_band_eV": 0.46}, "ground_state": {"method": "r²SCAN+rVV10", "program": "dft", "energy_above_hull_meV_per_atom": 270, "magnetic_order": "none"}, "notes_on_the_results": {"notes": ["Holes, whose edge lies at the zone-boundary point k = (0.5, 0, 0): 1.69 mₑ at 3° from a, 8.65 at 5° from b and 150 normal to the ab plane, with a harmonic mean of 4.21. Their density-of-states mass, with all bands and valleys, is 6.23 mₑ. At the edge's own wavevector, the next band lies 1.10 eV lower. Among the states within 0.1 eV of the edge, that vertical distance falls to about 0.46 eV.", "The remaining notes are on the crystal's structure and ground state.", "Its volume ends 5% smaller than in the measured structure from which it began. The calculation leaves out thermal and zero-point expansion."], "on_the_method": {"known_error": "We have no test on crystals of molecules or on bands as narrow as its holes', whose masses depend strongly on the functional, and whose real carriers often hop as small polarons."}}, "run_times": {"this_property": ["r²SCAN+rVV10 single point with band energies, 5 runs (20 atoms, 60 k-points): from 6 s (bands at 296 k-points) to 10 s (bands at 320 k-points) on 16 vCPUs (AMD EPYC), summing to 44 s.", "BoltzTraP2, band interpolation and Boltzmann transport (20 atoms, 2 bands, 679 irreducible k-points): 9 s on 4 vCPUs (AMD EPYC).", "Together these used 12 vCPU-minutes."]}}